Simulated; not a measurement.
{"formula": "Hg3PaTe2Cl6", "space_group": "P2_1/c", "property": "orbital make-up of the electronic states", "method": {"name": "r²SCAN+rVV10, with Löwdin's projections of the states", "program": "our DFT code", "known_error": "In our tests on 61 crystals, our DFT code and VASP agreed within 0.05 eV on a centre and 1 point on a share nine times in ten, but another choice of orbitals often changes a share by 10 to 60% of itself, and typically moves a centre by 0.1 eV, or by 0.3 for an early metal's d and 0.7 for a metal's p."}, "notes": ["Our DFT code projects the states on free atoms' orbitals, made orthogonal by Löwdin's method, and our own script averages over energy, so counts and shares are approximate.", "A shell's centre is the mean energy of the middle 80% of its filled states, over all its element's atoms, and its marks are the means around their 10% and 90% points. Its count includes its share of the bonds, so a formally empty shell has one too.", "Energies are from the valence-band top, and states are counted down to −12 eV, or −17 for Hg 5d, Pa 6d, Te 5s, Te 5p and Cl 3p. A shell may have gaps between its marks, so its centre is a mean and needn't be a level. Weight in a distant band can pull a mark far out, and the centre too.", "In reality the 5f states of Pa are much changed by spin–orbit coupling and by correlation, which are left out, so their figures are only a rough guide.", "The shares of the highest filled and the lowest empty state are means over any states that are degenerate with them. Those within 0.3 eV can differ, since a flatter band nearby can outweigh that state.", "The d shell of Pa is wide enough to take in part of the neighbours' states, so its weight in the filled states can be too high.", "These states are calculated without spin–orbit coupling, which would split Hg 5d and Te 5p.", "The remaining notes are on the crystal's structure and ground state.", "Few compounds of Pa have been made, so a missing competing phase is likelier than usual.", "A partly filled 5f shell has several states in r²SCAN, and a calculation can end in one that is up to 0.1 eV per atom above the lowest, with another gap and another ranking of the magnetic orders.", "r²SCAN puts the filled 5f levels of protactinium too high and the empty ones too low, so the real gap may be much wider than r²SCAN's, as it was by 1.5 to 2 eV in our tests of three dioxides.", "With spin–orbit coupling a gap in r²SCAN+rVV10 is usually too narrow, so it needn't be nearer the real one than the gap without.", "r²SCAN+rVV10 can choose the wrong magnetic order, or give one to a crystal that really has none."], "caution": "Some of these results are doubtful; see the notes after them.", "values": {"filled_shells": {"Hg 5d": {"electrons_per_atom": 9.9, "centre_eV": -7.82, "lower_mark_eV": -8.4, "upper_mark_eV": -7.3}, "Pa 6d": {"electrons_per_atom": 2.2, "centre_eV": null, "lower_mark_eV": null, "upper_mark_eV": -3.9}, "Pa 5f": {"electrons_per_atom": 1.8, "centre_eV": -1.57, "lower_mark_eV": -4.2, "upper_mark_eV": 0.0}, "Te 5s": {"electrons_per_atom": 1.9, "centre_eV": -12.44, "lower_mark_eV": -13.2, "upper_mark_eV": -7.3}, "Te 5p": {"electrons_per_atom": 4.4, "centre_eV": -3.67, "lower_mark_eV": null, "upper_mark_eV": -2.6}, "Cl 3p": {"electrons_per_atom": 5.4, "centre_eV": -4.09, "lower_mark_eV": -5.4, "upper_mark_eV": -3.1}}, "shares_within_0.3_eV_of_the_valence_band_top_percent": {"Pa 5f": 99, "the rest": 1}, "shares_within_0.3_eV_of_the_conduction_band_bottom_percent": {"Te 5p": 40, "Pa 5f": 10, "Cl 3p": 2, "Hg 5d": 2, "Pa 6d": 1, "Te 5s": 1, "the rest": 44}, "shares_of_the_highest_filled_state_percent": {"Pa 5f": 99}, "shares_of_the_lowest_empty_state_percent": {"Te 5p": 39, "Pa 5f": 7, "Cl 3p": 1, "Hg 5d": 1, "the rest": 51}, "other_spins_edge_below_the_valence_band_top_eV": 2.36, "other_spins_edge_above_the_conduction_band_bottom_eV": 0.0, "top_and_bottom_have_opposite_spins": false}, "structure": {"cell": {"a": 6.813, "b": 7.898, "c": 13.684, "beta": 91.76}, "sites": [["Hg", "2a", 0, 0, 0], ["Hg", "4e", -0.0016, 0.2055, 0.7375], ["Pa", "2d", 0.5, 0, 0.5], ["Te", "4e", 0.2072, 0.0328, 0.1699], ["Cl", "4e", 0.1763, 0.1588, 0.4396], ["Cl", "4e", 0.3358, 0.552, 0.1704], ["Cl", "4e", 0.3468, 0.7836, 0.9275]], "relaxed_in": "r²SCAN+rVV10", "starting_structure": "a guess, made by putting other elements into another crystal's structure, and relaxing or resizing it with learned potentials"}, "ground_state": {"method": "r²SCAN+rVV10", "program": "our DFT code", "energy_above_hull_meV_per_atom": 0, "magnetic_order": "ferromagnetic", "kind_of_order_is_decided_in_this_method": false}, "notes_on_the_results": {"notes": ["Part of Pa 6d lies far down, among the s bands, which pull its lower mark down to −16.4 eV, and can pull its centre too, which comes out at −7.08 eV, so neither is given as a value.", "Part of Te 5p lies far down, among the s bands, which pull its lower mark down to −7.2 eV, so that isn't given as a value.", "The rest of the states lies in shells that aren't named, such as most elements' outer s, or in no orbital, as between the atoms. At the conduction-band bottom it is so large that the named shells are a poor description. Most metals' empty p shells aren't projected on, so their neighbours' counts and shares take in part of that weight.", "The remaining notes are on the crystal's structure and ground state.", "The crystal's relaxation moved far from the starting structure.", "The ground state's moments on protactinium are the spins alone, without the orbital moments that spin–orbit coupling brings. The real moments on protactinium, and their order, may be quite different, or they may vanish.", "The magnetic order is undecided, since the lowest states are too close to rank with confidence.", "The ground state's band edges weren't searched for again with spin–orbit coupling, so its gap with that may be too wide."]}, "run_times": {"this_property": ["Our DFT code, r²SCAN+rVV10 single point with density of states (24 atoms, 60 k-points, 224-point k-mesh for the density of states, spin-polarised): 2.3 min on 16 vCPUs (AMD EPYC)."]}}